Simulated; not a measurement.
{"formula": "TaVMoFe", "space_group": "F-43m", "property": "magnetic ordering temperature, exchange couplings and magnons", "method": {"name": "r²SCAN linear response, with a classical Monte Carlo", "program": "The DFT code and UppASD 6.0.2"}, "notes": ["The spins are turned slightly, with all the electrons free to relax, and the energy is mapped on E = −Σ J e·e over pairs of unit vectors, so a positive J favours parallel spins.", "The Curie–Weiss temperature is much rougher than an ordering temperature, and can have the wrong sign where couplings compete.", "A coupling's neighbours are the number of such pairs that an atom of its first site has, on average.", "The values leave out spin–orbit coupling.", "The remaining notes are on the crystal's structure and ground state.", "r²SCAN puts the magnetic metals Cr, Fe and Co too low in energy beside many of their compounds, so one that has been made can seem unstable, most of all where that element is among its competing phases.", "r²SCAN can give a metal moments that are too large, or that the real one lacks, and can choose the wrong order."], "caution": "Some of these results are doubtful; see the notes after them.", "structure": {"cell": {"a": 6.161}, "sites": [["Ta", "4a", 0, 0, 0], ["V", "4b", 0.5, 0.5, 0.5], ["Mo", "4c", 0.25, 0.25, 0.25], ["Fe", "4d", 0.75, 0.75, 0.75]], "relaxed_in": "r²SCAN", "starting_structure": "a calculated one from the Alexandria database"}, "values": {"curie_temperature_K": 751, "mean_field_temperature_K": 886, "curie_weiss_temperature_K": -734, "model_keeps_the_order": true, "magnon_bandwidth_meV": 818, "spin_wave_stiffness_meV_Å2": 4450, "exchange_stiffness_pJ_per_m": 22, "mean_spins_with_what_they_induce_μB": {"V": 0.7, "Fe": 1.41}, "chief_couplings": [{"pair": "V–Fe", "distance_Å": 2.67, "neighbours": 4, "spins": "opposed", "J_meV": -29.4}, {"pair": "V–Fe", "distance_Å": 5.11, "neighbours": 12, "spins": "opposed", "J_meV": -8.9}, {"pair": "V–Fe", "distance_Å": 6.71, "neighbours": 12, "spins": "opposed", "J_meV": 1.3}, {"pair": "V–V", "distance_Å": 4.36, "neighbours": 12, "spins": "parallel", "J_meV": 4.2}, {"pair": "Fe–Fe", "distance_Å": 4.36, "neighbours": 12, "spins": "parallel", "J_meV": -7.9}, {"pair": "Fe–Fe", "distance_Å": 6.16, "neighbours": 6, "spins": "parallel", "J_meV": 9.1}]}, "ground_state": {"method": "r²SCAN", "program": "dft", "energy_above_hull_meV_per_atom": 131, "magnetic_order": "ferrimagnetic"}, "notes_on_the_results": {"notes": ["In this calculation it is a metal. The moments on Ta (0.41 μB) and Mo (0.21 μB) count as induced, and not as spins. Induced moments are by Hirshfeld's partitioning.", "All of one atom's couplings add up to: V +268, Fe +182 meV. In such a sum each counts as positive where it favours this order. The model fades them out between 12 and 24 Å, and each sum is of the faded ones, though the chief couplings are given whole. In the model, parallel spins lie 216 meV per spin above this order, with the structure held.", "In the model this order is stable against every small turn, so no spiral, canting or other order lies lower.", "Pairs with the small moments of V carry 73% of the couplings. Such moments change their size as they turn, which the model leaves out, so the temperatures are rough. Couplings that oppose this order cancel 31% of those that favour it. The Monte Carlo's figure is sensitive to errors in that share. In a ferrimagnet the Curie–Weiss temperature describes only the susceptibility far above the transition, and says little about the transition itself.", "The magnons are from linear spin-wave theory without anisotropy. The higher magnons would be broadened by the electrons' spin flips.", "The response is on a k-mesh of 1,728 points, with a smearing of 0.1 eV.", "A metal's distant couplings converge slowly. In our test on 142 metals of up to 16 atoms, by the force theorem, a k-mesh 1.5 times as fine, with the couplings faded out by 36 Å, changed the mean-field temperature by a median 1%. It changed those stiffnesses and magnon speeds that we would give as values by a median 3%, and one in ten by over 14%, and it reversed the order's stability against small turns in 9 of the metals."]}, "run_times": {"this_property": ["r²SCAN single point (4 atoms, 6×6×6 k-mesh, spin-polarised, light settings): 4 s on 4 vCPUs (Intel Xeon).", "r²SCAN single point with exchange couplings (4 atoms, 12×12×12 k-mesh, spin-polarised): 6.8 min on 8 vCPUs (Intel Xeon).", "UppASD, classical Heisenberg Monte Carlo temperature scan with the model's ground state and spin waves (2 spins and 1,910 couplings per cell, supercells of some thousands of spins): 5.9 min on 4 vCPUs (AMD EPYC).", "Together these used 78 vCPU-minutes."]}}